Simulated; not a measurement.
{"step": "CH3CC* → CH2CC* + H*", "face": "NiSi(111)", "about": "Part of a network of reactions for the thermal atomic layer deposition of NiSi on itself. The slab was cut from the crystal at rev-vdW-DF2's lattice (a = 5.156, b = 3.364, c = 5.600 Å), and is 8.2 Å thick, with its lowest 57% of atoms held and Ni and Si outermost. In rev-vdW-DF2 it had the lowest surface energy, by only 1 to 3%, of 39 endings of 9 low-index faces that aren't polar, each in its smallest cell, at chemical potentials midway between those of the film's equilibria with its two neighbouring solids. In rev-vdW-DF2's tests of this slab with Cl, CO and an adatom, a finer k-mesh than the energies' moved an energy of adsorption by up to 0.01 eV (0.8%), a wider cell (where the site was the same) by 0.009 eV (0.7%), and more held layers by 0.03 eV (2.3%), where the percentages are of those energies' mean size.", "method": "Plane-wave PAW DFT in our DFT code. rev-vdW-DF2 made the structures and vibrations, from starts that learned potentials proposed, and r²SCAN+rVV10, optB88-vdW and RPBE are single points on those structures. optB88-vdW is close kin to rev-vdW-DF2, so their agreement shows little, and RPBE has no dispersion, so it binds large fragments too weakly. A star marks what is adsorbed. Each fragment is alone in its cell on a clean face, where a film that grows is crowded and rough. Energies are electronic, with no zero-point energy unless they say so. The slab is Ni42Si48, with its lowest 51 atoms held, in a cell of 1.16 nm² by 25 Å, with a dipole correction. Its k-mesh is 2×2 shifted for structures and 3×3 shifted for energies, which are extrapolated from a Gaussian smearing of 0.2 eV. Each energy had a search for lower electronic states. rev-vdW-DF2's also tested for a magnet, and the other methods have spin only where it found one. Wavenumbers are with the slab held still, so by the reduced mass the stretch of a bond to one of its atoms is too low, by up to about half where that atom is much the lighter. Reactants and products are each at their lowest found, and apart, from runs that aren't among those timed here. Atoms count as bonded within 1.22 times the sum of their covalent radii plus 0.1 Å, and hollows of different stacking aren't told apart.", "search": "The learned potential PET-MAD began 18 scans and 40 guesses with the bonds half made, and refined the lowest, which it also tried at 24 other places. Another learned potential climbed from 32 copies of the lowest tops. DFT tried 1 of the lowest paths, and a lower one may exist. Moves between sites and conformers are taken to be faster than the step. One calculator jumped between all these structures, which is the likely cause of any warning on its trajectory's energy.", "known_errors": ["Against 15 barriers of small molecules on Ru, Rh, Ir and NiAl, derived from measurements (three are those of functionals that match molecular beams, one of them RPBE), the mean absolute error was 0.41 eV (46% of the mean size) in rev-vdW-DF2, 0.50 (55%) in r²SCAN+rVV10, 0.35 (39%) in optB88-vdW and 0.16 (18%) in RPBE. On average rev-vdW-DF2 put the 7 from the gas 0.56 eV (77%) too low, the 5 splittings on the surface 0.29 eV (31%) too low and the 3 recombinations 0.28 eV (22%) too high. In rev-vdW-DF2, 29 differences between them of over 0.2 eV (0.87 on average) were 58% off, and 86% had the right sign. So rev-vdW-DF2 missed our pass mark (0.2 eV and 25%, with differences under 50% off and 85% right in sign). RPBE met it. Trends between faces are barely tested. No measured case had a halogen, a precursor or a large ligand, or was on Mo or a silicide.", "A random 162 steps were searched again on PET-MAD alone, about three times as hard and from another seed. In rev-vdW-DF2 its top was over 0.1 eV lower (about 14% of a typical barrier) in 24, and that much higher in 11. Only 10 of the lower ones were converged saddles that lead to the products, and those were at most 0.5 eV lower.", "As a test of the program alone, VASP made r²SCAN+rVV10 single points on the same structures for 1099 steps of smaller fragments without spin. Its barriers differed from our DFT code's by a mean 0.004 eV (0.6% of their mean size), and by at most 0.03."], "outcome": "The top is a saddle that was converged on DFT's forces, with a negative curvature along its mode. DFT relaxations from its two sides gave the structures before and after it. Those could stop at 0.05 eV/Å, so either may be a shelf and no true minimum.", "top_above_the_reactants_eV": {"rev-vdW-DF2": 0.71, "r²SCAN+rVV10": 0.65, "optB88-vdW": 0.73, "RPBE": 0.86, "range": "0.21 eV, 28% of their mean size (0.08 eV without RPBE)"}, "reaction_energy_eV": {"rev-vdW-DF2": -0.28, "r²SCAN+rVV10": -0.5, "optB88-vdW": -0.3, "RPBE": -0.1, "range": "0.40 eV, 136% of their mean size (0.22 eV without RPBE)", "signs": "agree"}, "rates": {"about": "By transition-state theory, at kT/h over the highest in free energy of the top and the two sides, with no tunnelling, diffusion or count of equivalent paths. Where two fragments meet, a constant is per site, and is to be multiplied by both coverages. The adsorbate's atoms vibrate harmonically on a rigid slab, with imaginary modes and those under 50 cm⁻¹ raised to that, which understates the entropy of what is loosely bound.", "°C": [200, 300, 400], "forward": {"rev-vdW-DF2_zero_point_change_to_the_top_eV": -0.18, "rev-vdW-DF2_prefactor_over_the_top_at_300_°C_per_s": "3.8e+12", "log10_rate_constant_per_s": {"rev-vdW-DF2": [6.9, 7.9, 8.7], "r²SCAN+rVV10": [7.5, 8.5, 9.1], "optB88-vdW": [6.6, 7.7, 8.5], "RPBE": [5.3, 6.6, 7.6], "range": [2.2, 1.9, 1.5], "range_without_RPBE": [0.9, 0.8, 0.6]}}, "backward": {"rev-vdW-DF2_zero_point_change_to_the_top_eV": -0.08, "rev-vdW-DF2_prefactor_over_the_top_at_300_°C_per_s": "1.4e+13", "log10_rate_constant_per_s": {"rev-vdW-DF2": [3.5, 5.2, 6.4], "r²SCAN+rVV10": [1.8, 3.8, 5.3], "optB88-vdW": [3.0, 4.8, 6.1], "RPBE": [3.8, 5.5, 6.7], "range": [2.0, 1.7, 1.4], "range_without_RPBE": [1.7, 1.4, 1.1]}}}, "in_rev-vdW-DF2": {"apart": {"CH3CC*": "C to 1 Ni and 2 Si; C to 1 Ni and 1 Si", "CH2CC*": "C to 1 Ni and 2 Si; C to 1 Si (×2)", "H*": "H to 1 Si"}, "along_the_path": {"before": {"eV_against_the_top_on_the_structures_mesh": -0.54, "parting_C3–H6_Å": 1.11, "bonded": "C to 1 Ni and 2 Si; C to 1 Si"}, "top": {"eV_against_the_top_on_the_structures_mesh": 0.0, "parting_C3–H6_Å": 1.54, "bonded": "C to 1 Ni and 2 Si; C to 1 Si; H to 1 Si"}, "after": {"eV_against_the_top_on_the_structures_mesh": -0.41, "parting_C3–H6_Å": 2.8, "bonded": "C to 1 Ni and 2 Si; C to 1 Si; H to 1 Ni and 1 Si"}}, "at_the_top": {"bonds_to_the_slab_Å": {"C1–Si(s)": [1.87, 1.89], "C1–Ni(s)": [2.13], "C2–Si(s)": [1.9], "H6–Si(s)": [1.86]}, "own_bonds_Å": {"C1–C2": 1.45, "C2–C3": 1.39, "C3–H4": 1.09, "C3–H5": 1.1}, "bader_charge_e": -2.2, "bader_charges_e": {"C1": -1.47, "C2": -0.62, "C3": -0.09, "H4": 0.04, "H5": 0.05, "H6": -0.12}, "work_function_eV": {"clean": 4.92, "with_it": 4.68}, "d_band_centre_of_the_bonded_atoms_when_clean_eV": -2.19, "largest_move_of_a_slab_atom_Å": 0.35, "wavenumbers_cm-1": "1037i 203 231 335 384 467 517 583 718 842 948 976 1066 1108 1348 1458 3001 3088", "structure_Å": "C1 0.00 0.00 0.38; C2 0.20 -1.18 1.19; C3 -0.79 -1.68 2.03; H4 -0.65 -2.64 2.53; H5 -1.47 -0.98 2.53; H6 -1.83 -1.96 0.93; Ni(s) 0.52 -0.73 -1.55; Si(s) -1.60 0.34 -0.52; Si(s) 1.52 0.92 -0.25; Si(s) 1.36 -2.21 0.09; Si(s) -1.94 -3.34 -0.32"}}, "run_times": ["a search for a fragment's poses with the learned potential PET-MAD (96 atoms): 553 s on 16 vCPUs (AMD EPYC).", "a search for a step's saddles with the learned potential PET-MAD (96 atoms): 1,367 s on 16 vCPUs (AMD EPYC).", "rev-vdW-DF2 search for a saddle and its ends in our DFT code, with the learned potential PET-MAD choosing the steps (96 atoms): 606 s on 16 vCPUs (AMD EPYC).", "rev-vdW-DF2 relaxation of a slab in our DFT code (90 atoms): 40 s on 16 vCPUs (AMD EPYC).", "rev-vdW-DF2 single point on a slab in our DFT code, with a search for lower electronic states, 3 runs (90 to 96 atoms): 27 to 368 s each on 16 vCPUs (AMD EPYC).", "r²SCAN+rVV10 single point on a slab in our DFT code, with a search for lower electronic states, 2 runs (90 to 96 atoms): 126 to 258 s each on 16 vCPUs (AMD EPYC).", "optB88-vdW single point on a slab in our DFT code, with a search for lower electronic states, 2 runs (90 to 96 atoms): 44 to 74 s each on 16 vCPUs (AMD EPYC).", "RPBE single point on a slab in our DFT code, with a search for lower electronic states, 2 runs (90 to 96 atoms): 29 to 72 s each on 16 vCPUs (AMD EPYC).", "searches for saddles and their ends with a learned potential, and not DFT (96 atoms): 23 s on one shared H100.", "rev-vdW-DF2 force constants of an adsorbate by finite differences in our DFT code (96 atoms): 831 s on 16 vCPUs (AMD EPYC)."]}